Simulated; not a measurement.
{"formula": "Ca2InBi3", "space_group": "C2/c", "property": "electric field gradients and quadrupole couplings", "method": {"name": "r²SCAN+rVV10", "program": "dft", "known_error": "In our tests on 74 crystals, 83 quadrupole couplings of various elements lay typically 10% from the measured ones, and within 25% four times in five, though small ones can be far off."}, "notes": ["The gradients are for atoms at rest. Vzz is the tensor's principal value of largest size. A coupling is the size of eQVzz/h, for the isotope's tabulated quadrupole moment Q (Stone, IAEA, INDC(NDS)-0833, 2021, and for Bi arXiv:2503.19488). A site's number counts its element's sites in the structure's order. The gradients are calculated with harder PAW data than usual, which can change the gradients at elements other than Bi by about a tenth.", "Spin–orbit coupling is left out, which can move the gradients at and beside In and Bi. In our tests it moved some heavy elements' by next to nothing, and Bi's in Bi₂Se₃ by over half."], "caution": "Some of these results are doubtful; see the notes after them.", "values": {"sites": {"Ca": {"Vzz_1e21_V_per_m2": -1.23, "asymmetry": 0.54, "isotope": "43Ca", "quadrupole_coupling_size_MHz": 1.21, "highest_NQR_line_MHz": 0.252}, "In": {"Vzz_1e21_V_per_m2": 8.01, "asymmetry": 0.48, "isotope": "115In", "quadrupole_coupling_size_MHz": 150, "highest_NQR_line_MHz": 24.5}, "Bi1": {"Vzz_1e21_V_per_m2": -84.6, "asymmetry": 0.23, "Vzz_axis": "at 90° to its shortest bond (to In)", "isotope": "209Bi", "quadrupole_coupling_size_MHz": 863, "highest_NQR_line_MHz": 143}, "Bi2": {"Vzz_1e21_V_per_m2": 63.8, "asymmetry": 0.98, "isotope": "209Bi", "quadrupole_coupling_size_MHz": 651, "highest_NQR_line_MHz": 99.5}}}, "structure": {"cell": {"a": 17.32, "b": 6.447, "c": 6.54, "beta": 99.84}, "sites": [["Ca", "8f", 0.158, 0.1374, 0.0681], ["In", "4e", 0, 0.4859, 0.25], ["Bi", "4e", 0, 0.9908, 0.25], ["Bi", "8f", 0.1804, 0.3695, 0.5783]], "relaxed_in": "r²SCAN+rVV10", "starting_structure": "a calculated one from the Alexandria database"}, "ground_state": {"method": "r²SCAN+rVV10", "program": "dft", "energy_above_hull_meV_per_atom": 116, "magnetic_order": "none"}, "notes_on_the_results": {"notes": ["By Löwdin's projections, Bi1's p orbital along the axis of Vzz holds 1.44 electrons, and the two across it 1.03 each on average; Bi2's p orbital along the axis of Vzz holds 0.97 electrons, and the two across it 1.28 each on average. These counts move charge from anions to cations, so they compare only between sites with like neighbours, and to about 0.03 electron. In our tests such counts followed large changes of a gradient, but not always those of about 10%.", "At Ca and In, a coarser mesh of k-points may change the gradient by up to a quarter, or by 0.04 × 10²¹ V/m² where it is small.", "Where the asymmetry is near 1, Vzz's sign and axis say little."]}, "run_times": {"this_property": ["r²SCAN+rVV10 single point with electric field gradients, 2 runs (12 atoms, 800 eV cutoff): 77 s (288 k-points) and 2.0 min (576 k-points) on 16 vCPUs (Intel Xeon).", "r²SCAN+rVV10 single point (12 atoms, 288 k-points): 36 s on 16 vCPUs (Intel Xeon).", "Together these used 62 vCPU-minutes."]}}